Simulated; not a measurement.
{"formula": "NiAu2Zn", "space_group": "P4/mmm", "property": "band gap", "method": {"name": "HSE06, without phonons or spin–orbit coupling", "program": "dft", "known_error": "In our tests HSE06 closed several narrow gaps, of up to 0.3 eV, and an optical one of 0.75 eV. A zero can also be false where the real crystal has a lower symmetry."}, "caution": "The crystal's structure or ground state is in some doubt; see the notes after the results.", "values": {"band_gap_eV": 0.0, "band_gap_with_spin_orbit_eV": null}, "structure": {"cell": {"a": 3.958, "c": 3.742}, "sites": [["Ni", "1a", 0, 0, 0], ["Au", "2e", 0, 0.5, 0.5], ["Zn", "1c", 0.5, 0.5, 0]], "relaxed_in": "r²SCAN", "starting_structure": "a calculated one, made by putting other elements into a structure from the Materials Project or the Crystallography Open Database and relaxing it with the learned potential PET-OMat"}, "ground_state": {"method": "r²SCAN", "program": "dft", "energy_above_hull_meV_per_atom": 21, "band_gap_eV": 0.0, "band_gap_with_spin_orbit_eV": 0.0, "magnetic_order": "none"}, "notes_on_the_results": {"notes": ["HSE06 with spin–orbit coupling wasn't run, since so plain a metal would have no gap with it either.", "The remaining notes are on the crystal's structure and ground state.", "Learned potentials relaxed some other structures of this formula and put them higher, and DFT didn't calculate them, so one may still be lower."]}, "run_times": {"this_property": ["HSE06 single point with band energies (4 atoms, 250 k-points, bands at 6 k-points): 19 s on 16 vCPUs (AMD EPYC)."]}}